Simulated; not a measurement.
{"material": "amorphous Si₆₈Ca₂₀B₁₂ oxynitride with 8% N", "nominal_atomic_percent": {"B": 4.49, "Ca": 7.48, "N": 5.01, "O": 57.58, "Si": 25.44}, "how_its_cells_were_made": "The learned potential PET-MAD-S 1.6 cooled 6 melts of about 101 atoms (starting temperature 4100 to 4500 K) at 110 to 120 K/ps, with its pressure corrected to DFT's, to 45% of their starting temperature, and then to 300 K in a few ps. VASP, in r²SCAN+rVV10 without spin, then relaxed each glass's atoms and volume at 0 K. Springs kept the hot anions from pairing. So fast a quench leaves more disorder than a real glass has, and the composition may really crystallise or unmix.", "caution": "Some of these results are doubtful; see the notes after them.", "cell": "Number 6 of 6. One cell's values scatter about the glass's.", "atoms_in_the_cell": {"B": 5, "Ca": 8, "N": 5, "O": 60, "Si": 26}, "structure": {"method": "A learned potential's quench, last relaxed in r²SCAN+rVV10 by our DFT code.", "cubic_cell_side_angstrom": 11.382, "positions_angstrom": {"B": [[3.86, 2.95, 9.56], [3.57, 5.94, 0.9], [11.02, 9.66, 8.81], [5.56, 4.37, 4.82], [5.99, 2.51, 1.17]], "Ca": [[8.19, 11.26, 5.51], [6.48, 6.43, 2.2], [4.89, 8.14, 10.95], [4.61, 5.28, 7.41], [10.66, 11.3, 2.9], [6.17, 4.77, 10.51], [8.88, 2.58, 3.07], [1.74, 1.31, 8.08]], "N": [[2.81, 9.34, 11.3], [2.39, 8.23, 5.04], [6.89, 1.92, 1.94], [11.14, 1.13, 6.96], [3.5, 10.2, 4.02]], "O": [[9.31, 8.7, 0.78], [10.92, 4.85, 4.15], [2.53, 2.98, 9.95], [6.13, 6.44, 8.88], [11.16, 9.85, 7.48], [6.65, 9.66, 5.26], [4.96, 7.87, 3.9], [5.79, 10.93, 2.75], [7.34, 7.2, 4.44], [4.38, 1.67, 9.43], [10.15, 6.25, 11.31], [9.29, 3.56, 10.85], [0.51, 6.31, 6.01], [8.45, 5.16, 3.49], [3.08, 5.22, 1.94], [2.89, 6.44, 7.09], [7.03, 1.61, 9.43], [4.78, 3.61, 5.62], [4.89, 6.07, 0.6], [2.06, 2.55, 1.17], [5.23, 3.19, 0.44], [4.91, 8.64, 8.66], [5.73, 7.4, 6.44], [2.94, 10.54, 8.87], [9.23, 5.85, 5.9], [2.85, 8.05, 2.27], [3.94, 9.93, 6.6], [1.91, 0.55, 10.73], [9.83, 9.12, 9.26], [9.19, 2.19, 5.24], [7.73, 10.78, 1.02], [10.81, 3.86, 6.63], [9.48, 1.03, 10.17], [7.48, 9.44, 10.27], [10.02, 1.6, 1.32], [6.65, 8.3, 1.03], [6.74, 4.81, 5.38], [8.36, 0.29, 3.34], [0.5, 8.12, 0.9], [2.68, 5.67, 4.54], [7.77, 5.36, 0.64], [5.87, 1.82, 7.1], [3.65, 1.05, 2.5], [7.55, 8.58, 7.88], [10.38, 10.61, 5.06], [5.53, 11.03, 8.45], [5.03, 4.81, 3.63], [0.19, 2.46, 10.65], [0.57, 9.96, 9.76], [4.54, 4.02, 9.17], [10.21, 6.93, 2.48], [2.75, 3.22, 3.58], [1.56, 10.83, 6.0], [10.06, 4.4, 1.73], [8.94, 2.34, 7.83], [4.99, 1.06, 4.76], [1.04, 1.13, 3.2], [3.25, 1.83, 6.73], [8.38, 11.08, 8.2], [2.68, 6.7, 0.15]], "Si": [[4.63, 2.0, 6.03], [8.53, 1.21, 8.89], [2.13, 8.12, 0.79], [10.01, 5.41, 2.97], [7.79, 9.27, 0.49], [10.07, 2.35, 6.58], [10.77, 5.2, 5.76], [2.11, 6.68, 5.74], [3.44, 8.52, 3.69], [10.39, 7.51, 0.94], [6.16, 7.75, 7.99], [5.69, 1.24, 8.6], [2.06, 10.37, 10.27], [6.14, 8.21, 5.04], [7.17, 0.28, 2.26], [3.32, 4.7, 3.44], [4.48, 0.11, 3.52], [11.32, 11.0, 6.29], [2.72, 9.86, 5.52], [10.08, 2.13, 11.21], [7.96, 5.79, 4.93], [2.28, 1.92, 2.66], [8.33, 9.57, 8.9], [4.29, 10.06, 8.14], [1.7, 2.12, 11.07], [9.27, 4.92, 0.35]]}}, "density": {"method": "The volume that VASP's r²SCAN+rVV10 gave after the learned potential's quench.", "known_error": "It was 4% from the measured density (root mean square) in 45 oxide glasses and dense films.", "g_per_cm3": 2.4}, "thermal_conductivity": {"method": "Calculated by the harmonic theory of Allen and Feldman, in r²SCAN+rVV10 without spin, by our plane-wave PAW DFT code. That relaxed the cell's atoms again at its volume, to 0.003 eV/Å, and found its force constants by perturbation theory, at 500 eV and Γ. They were interpolated to 4×4×4 wavevectors, with the long-ranged forces of the Born charges. A mode's diffusivity sums its couplings to the others by the heat flux, and we gave that sum's delta function a Gaussian's standard deviation of 1.4 meV, which is four spacings of the lower half of the modes. The modes have Bose–Einstein statistics, and the structure is frozen at every temperature. Anharmonicity, the long free paths of sound waves, any electrons' heat and a film's interfaces are left out.", "known_error": "It usually reads low, and it failed its check on films. For about 55 bulk oxide glasses at room temperature, it gave a median 0.8 of the measured value, and 0.65 to 1.1 for eight in ten. About a quarter of those were measured as diffusivities, which we multiplied by our own heat capacities. For 19 oxide and nitride films the median was 0.8 too, but that range was 0.5 to 1.6, and it predicted the changes between one laboratory's films no better than assuming none. In–Zn and In–Ga–Zn oxides read 0.45 to 0.75, and no oxide of Hf or Zr could be checked. Other temperatures are nearly unchecked, and the cold values can be much lower still, as Si₃N₄'s was at 100 K.", "cautions": ["Some of these results are doubtful; see the notes after them."], "at_300_k_w_per_m_k": 0.834, "along_x_y_and_z_at_300_k_w_per_m_k": [0.927, 0.799, 0.776], "by_temperature_w_per_m_k": {"100 K": 0.434, "150 K": 0.591, "200 K": 0.699, "250 K": 0.777, "300 K": 0.834, "400 K": 0.912, "500 K": 0.961, "600 K": 0.993}, "notes_on_the_results": {"cautions": ["In this cell, some interpolated modes away from Γ are imaginary, and are left out."]}}, "dielectric_response": {"method": "Perturbation theory in r²SCAN+rVV10 by our DFT code, on a shifted 2×2×2 mesh, with the ions' part from the harmonic modes at Γ. One soft mode can dominate that part in a cell.", "known_error": "These weren't themselves checked against measurements. In 356 oxide cells both constants were a median 2% above those of a method in VASP, whose static constant erred by about 25% against measured oxides. That one was 1.6 to 1.8 times too high for five of nine films with much La or Zr, and only 0.4 to 0.6 of the four highest measured constants, those of Nb₂O₅, SrTa₂O₆, LaLuO₃ and a bismuth borate.", "electronic_dielectric_constant": 2.42, "static_dielectric_constant": 5.71, "mean_born_charges_e": {"B": 2.09, "Ca": 2.32, "N": -2.0, "O": -1.7, "Si": 3.19}}, "notes_on_the_results": {"caution": ["In this cell, as last relaxed in r²SCAN+rVV10 by our DFT code, boron has only two neighbours within 2 Å at 1 of 5 sites. The learned potential's fast quench often leaves such atoms, which a real glass needn't have. In r²SCAN+rVV10, cells with them typically have a harmonic mode at 1,800 to 2,100 cm⁻¹, which cells without them lack."]}, "run_times": ["r²SCAN+rVV10 relaxation, perturbation theory with a field and Allen–Feldman sums in our DFT code (104 atoms): 449 s on 16 vCPUs (AMD EPYC)."]}